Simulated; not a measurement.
{"material": "HfO2 with Mo on 6.25% of the cation sites and compensating vacancies on 3.12% of the cation sites, stress-free", "wanted": "its permittivity, stiffness and piezoelectric constants", "series": ["Fluorite oxides with 2 Mo on cation sites and 1 cation vacancy, in a cell of 32 formula units, stress-free: the host changes", "HfO2 with 2n Mo on cation sites and n cation vacancies, in a cell of 32 formula units, stress-free: the number n changes"], "method": "Plane-wave PAW DFT in our DFT code, at 0 K, in a neutral periodic cell of 32 formula units, Hf29Mo2O64, with a smooth cutoff centred at 570 eV (510 in HSE06). Structures were searched with the learned potential PET-MAD, and relaxed on the forces of r²SCAN+rVV10. The cations are in one fixed quasi-random arrangement. Vacancies and guest anions are on the lowest sites that a search of each stress-free phase found. The search for the tetragonal phase leans against forms in which Hf and Zr lose their eighth bond, so such a form can lie lower. The cell's edges are relaxed and its angles held, but for the monoclinic one. Values in r²SCAN, PBEsol, LDA and HSE06 are each relaxed again in that functional, on its own lattice. Gaps are between the last filled and the first empty level on four k-points that include Γ, after a search for lower electronic states. Optical permittivities and Born charges are by perturbation theory, on k-points that our DFT code refines. The ions' harmonic response, the stiffness and the Berry phases are by finite differences on the k-point (¼, ¼, ¼), and in HSE06 on those four points.", "definitions": "Permittivities are relative and at fixed strain, stiffnesses are at fixed field, and piezoelectric constants are the proper ones. All are those of one domain, with no part from moving walls, hopping defects or a change of phase. Axes 1, 2 and 3 are x, y and z, which lie along or near each cell's a, b and c. In the polar phase a is the long axis, and c points along the polarisation as counted from the fluorite structure. The tetragonal phase has a cell like the fluorite's, and its fourfold axis is that of its largest shift, which is usually a. d33f is along c, with the plane across it clamped. A mean is a third of the trace. The effective polar frequency is that at which one vibration with all the Born charges' strength would give the ions' part of the permittivity. The shifts are means along axis 3, for a field or a strain along it, and linearity is tested only there. Coordinations are Hoppe's effective ones.", "known_errors": ["Mean errors of r²SCAN+rVV10 against measurements at room temperature, with marks that were set beforehand: monoclinic and polar fluorites' static permittivity, 17% on 4 values (mark 25%); bulk yttria-stabilised zirconia's static permittivity, 21% on 4 values (mark 20%) and 44% on 1 change with doping, which misses; doped tetragonal and cubic films' static permittivity, 41% on 6 values (mark 25%), which misses; yttria-stabilised zirconia's optical permittivity, 9% on 1 value (mark 10%).", "For HfO2 and its alloys alone, the sizes were off by these amounts: static permittivity −31 to +145% (8 values).", "For ZrO2 and its alloys alone, the sizes were off by these amounts: static permittivity −11 to +27% (6 values); optical permittivity +9% (1 value).", "Laboratories differ by up to about half on these permittivities. Stiffnesses, piezoelectric constants, strained films and uncompensated vacancies weren't checked against measurements.", "Against denser k-meshes, in one or two doped cells, the semilocal permittivities, stiffnesses and e33 moved by 0.2% at most, and the shears' e by under 2%, but the one k-point splits tetragonal HfO2's two equal principal values by up to 6%.", "In 16 polar cells VASP, along our DFT code's patterns of shifts, differed on average by 2.9% in the ions' part of ε33, 3.7% in e33 and 0.6% in C33.", "In 3 doped hafnias, the standard deviation between two or three quasi-random arrangements was 0 to 2% in the monoclinic phase's mean static permittivity, 1 to 5% in the polar one's, 18 to 39% in the tetragonal one's and 7 to 43% in e33.", "In 5 doped zirconias, the standard deviation between two or three quasi-random arrangements was 0 to 1% in the monoclinic phase's mean static permittivity, 1 to 10% in the polar one's, 2 to 7% in the tetragonal one's and 3 to 32% in e33."], "doubts": ["Some of these results are doubtful; see the notes after them."], "phases": {"polar orthorhombic (Pca2₁)": {"mean_static_permittivity": {"r²SCAN+rVV10": 23.2, "r²SCAN": 24.9, "PBEsol": 24.5, "LDA": 22.5, "HSE06": 24.1}, "static_permittivity_11_22_33": {"r²SCAN+rVV10": [21.0, 23.5, 25.1], "r²SCAN": [21.5, 24.9, 28.3], "PBEsol": [22.4, 25.3, 25.6], "LDA": [21.0, 23.8, 22.7], "HSE06": [20.4, 24.3, 27.5]}, "mean_optical_permittivity": {"r²SCAN+rVV10": 4.95, "r²SCAN": 4.91, "PBEsol": 5.4, "LDA": 5.44, "HSE06": 4.53}, "e33_C_per_m2": {"r²SCAN+rVV10": -1.65, "r²SCAN": -1.92, "PBEsol": -1.5, "LDA": -1.43, "HSE06": -1.9}, "e31_C_per_m2": {"r²SCAN+rVV10": -2.44, "r²SCAN": -3.46, "PBEsol": -2.25, "LDA": -1.55, "HSE06": -3.39}, "e32_C_per_m2": {"r²SCAN+rVV10": -1.75, "r²SCAN": -2.32, "PBEsol": -1.6, "LDA": -1.29, "HSE06": -2.29}, "e15_C_per_m2": {"r²SCAN+rVV10": -0.33, "r²SCAN": -0.48, "PBEsol": -0.31, "LDA": -0.19, "HSE06": -0.52}, "e24_C_per_m2": {"r²SCAN+rVV10": 0.53, "r²SCAN": 0.41, "PBEsol": 0.58, "LDA": 0.63, "HSE06": 0.29}, "d33_pm_per_V": {"r²SCAN+rVV10": -2.7, "r²SCAN": -2.9, "PBEsol": -2.4, "LDA": -2.7, "HSE06": -2.9}, "d31_pm_per_V": {"r²SCAN+rVV10": -6.2, "r²SCAN": -12.8, "PBEsol": -5.8, "LDA": -2.7, "HSE06": -13.0}, "d32_pm_per_V": {"r²SCAN+rVV10": -2.0, "r²SCAN": -3.3, "PBEsol": -1.8, "LDA": -1.5, "HSE06": -3.5}, "d15_pm_per_V": {"r²SCAN+rVV10": -4.0, "r²SCAN": -7.0, "PBEsol": -3.9, "LDA": -2.1, "HSE06": -7.5}, "d24_pm_per_V": {"r²SCAN+rVV10": 5.9, "r²SCAN": 4.4, "PBEsol": 7.0, "LDA": 7.1, "HSE06": 2.6}, "d33f_pm_per_V": {"r²SCAN+rVV10": -4.89, "r²SCAN": -6.16, "PBEsol": -4.59, "LDA": -4.07, "HSE06": -6.06}, "C11_C22_C33_GPa": {"r²SCAN+rVV10": [335, 366, 357], "r²SCAN": [274, 348, 350], "PBEsol": [324, 350, 341], "LDA": [381, 375, 359], "HSE06": [262, 348, 352]}, "C23_C13_C12_GPa": {"r²SCAN+rVV10": [116, 93, 126], "r²SCAN": [104, 69, 94], "PBEsol": [114, 94, 124], "LDA": [128, 118, 153], "HSE06": [102, 63, 86]}, "C44_C55_C66_GPa": {"r²SCAN+rVV10": [87, 87, 126], "r²SCAN": [80, 77, 117], "PBEsol": [81, 82, 119], "LDA": [89, 94, 131], "HSE06": [79, 73, 112]}, "Hill_bulk_and_shear_moduli_GPa": {"r²SCAN+rVV10": [191, 107], "r²SCAN": [162, 99], "PBEsol": [186, 100], "LDA": [212, 109], "HSE06": [158, 97]}, "gap_eV": {"r²SCAN+rVV10": 2.04, "r²SCAN": 2.04, "PBEsol": 1.78, "LDA": 1.77, "HSE06": 3.24}, "lattice_constants_A": {"r²SCAN+rVV10": [5.237, 4.997, 5.033], "r²SCAN": [5.26, 5.012, 5.051], "PBEsol": [5.233, 4.998, 5.032], "LDA": [5.183, 4.957, 4.985], "HSE06": [5.269, 5.017, 5.053]}, "what_explains_them_in_r²SCAN+rVV10": {"volume_per_cation_site_A3": 32.93, "density_g_per_cm3": 10.074, "by_element": {"Mo": {"coordination": 5.5, "bond_A": 1.922, "bader_charge_e": 2.85, "mean_born_charge_e": 6.39, "shift_against_O_pm_per_MV_per_cm": 1.01, "shift_against_O_pm_per_percent_of_strain": -1.24}, "Hf": {"coordination": 6.7, "bond_A": 2.126, "bader_charge_e": 2.73, "mean_born_charge_e": 5.25, "shift_against_O_pm_per_MV_per_cm": 0.79, "shift_against_O_pm_per_percent_of_strain": -1.11}, "O": {"coordination": 3.2, "bond_A": 2.104, "bader_charge_e": -1.33, "mean_born_charge_e": -2.58}}, "largest_shear_stress_that_the_held_shape_leaves_GPa": 0.6, "anions'_mean_polar_shift_A": 0.294, "vacancies'_and_guest_anions'_sites": [{"what": "cation vacancy", "bonded_sites": ["O", "O", "O", "O", "O", "O", "O"], "nearest_dopant_A": 3.5}], "effective_polar_frequency_per_cm": 299, "ions'_part_of_the_permittivity_33": {"linear": 20.2, "between fields of ±1 MV/cm": 20.2}, "with_the_ions_clamped": {"e33_C_per_m2": 0.58, "C33_GPa": 444}, "ions'_part_of_e33_C_per_m2": {"linear": -2.23, "between strains of ±0.5%": -2.23}}}, "tetragonal (P4₂/nmc)": {"mean_static_permittivity": {"r²SCAN+rVV10": 37.5, "r²SCAN": 40.7, "PBEsol": 38.1, "LDA": 40.3, "HSE06": 36.0}, "static_permittivity's_principal_values": {"r²SCAN+rVV10": [20.2, 40.4, 52.0], "r²SCAN": [20.3, 43.1, 58.6], "PBEsol": [21.5, 41.4, 51.4], "LDA": [24.9, 42.4, 53.5], "HSE06": [20.0, 38.5, 49.4]}, "mean_optical_permittivity": {"r²SCAN+rVV10": 4.85, "r²SCAN": 4.82, "PBEsol": 5.28, "LDA": 5.36, "HSE06": 4.48}, "Hill_bulk_and_shear_moduli_GPa": {"r²SCAN+rVV10": [192, 56]}, "gap_eV": {"r²SCAN+rVV10": 2.37, "r²SCAN": 2.38, "PBEsol": 2.14, "LDA": 2.02, "HSE06": 3.66}, "lattice_constants_A": {"r²SCAN+rVV10": [5.198, 5.044, 5.067], "r²SCAN": [5.226, 5.055, 5.081], "PBEsol": [5.192, 5.044, 5.068], "LDA": [5.114, 5.002, 5.024], "HSE06": [5.219, 5.056, 5.085]}, "share_of_Hf_and_Zr_with_eight_bonds_of_those_that_vacancies_allow": {"r²SCAN+rVV10": 0.48, "r²SCAN": 0.41, "PBEsol": 0.45, "LDA": 0.55, "HSE06": 0.45}, "what_explains_them_in_r²SCAN+rVV10": {"volume_per_cation_site_A3": 33.21, "density_g_per_cm3": 9.986, "by_element": {"Mo": {"coordination": 4.6, "bond_A": 1.842, "bader_charge_e": 2.84, "mean_born_charge_e": 6.11, "shift_against_O_pm_per_MV_per_cm": 1.34}, "Hf": {"coordination": 6.6, "bond_A": 2.129, "bader_charge_e": 2.74, "mean_born_charge_e": 5.28, "shift_against_O_pm_per_MV_per_cm": 2.02}, "O": {"coordination": 3.1, "bond_A": 2.097, "bader_charge_e": -1.33, "mean_born_charge_e": -2.58}}, "largest_shear_stress_that_the_held_shape_leaves_GPa": 0.6, "anions'_mean_tetragonal_shift_along_a_b_c_A": [0.29, 0.03, 0.07], "vacancies'_and_guest_anions'_sites": [{"what": "cation vacancy", "bonded_sites": ["O", "O", "O", "O", "O", "O", "O", "O"], "nearest_dopant_A": 3.6}], "effective_polar_frequency_per_cm": 221, "ions'_part_of_the_permittivity_33": {"linear": 44.7, "between fields of ±1 MV/cm": 46.3}}}, "monoclinic (P2₁/c)": {"mean_static_permittivity": {"r²SCAN+rVV10": 18.4, "r²SCAN": 18.8, "PBEsol": 19.4, "LDA": 18.5, "HSE06": 18.2}, "static_permittivity's_principal_values": {"r²SCAN+rVV10": [15.8, 19.3, 20.0], "r²SCAN": [16.3, 19.7, 20.4], "PBEsol": [16.6, 20.3, 21.2], "LDA": [15.7, 19.4, 20.4], "HSE06": [16.2, 18.8, 19.6]}, "mean_optical_permittivity": {"r²SCAN+rVV10": 4.79, "r²SCAN": 4.75, "PBEsol": 5.2, "LDA": 5.24, "HSE06": 4.39}, "Hill_bulk_and_shear_moduli_GPa": {"r²SCAN+rVV10": [176, 97]}, "gap_eV": {"r²SCAN+rVV10": 2.02, "r²SCAN": 2.05, "PBEsol": 1.77, "LDA": 1.75, "HSE06": 3.24}, "lattice_constants_A": {"r²SCAN+rVV10": [5.232, 5.081, 5.177], "r²SCAN": [5.27, 5.107, 5.175], "PBEsol": [5.244, 5.09, 5.169], "LDA": [5.186, 5.04, 5.134], "HSE06": [5.281, 5.122, 5.166]}, "what_explains_them_in_r²SCAN+rVV10": {"angles_deg": [90.0, 90.0, 99.3], "volume_per_cation_site_A3": 33.94, "density_g_per_cm3": 9.772, "by_element": {"Mo": {"coordination": 4.9, "bond_A": 1.898, "bader_charge_e": 2.83, "mean_born_charge_e": 6.15, "shift_against_O_pm_per_MV_per_cm": 0.56}, "Hf": {"coordination": 6.7, "bond_A": 2.123, "bader_charge_e": 2.72, "mean_born_charge_e": 5.2, "shift_against_O_pm_per_MV_per_cm": 0.51}, "O": {"coordination": 3.3, "bond_A": 2.105, "bader_charge_e": -1.32, "mean_born_charge_e": -2.55}}, "largest_shear_stress_that_the_held_shape_leaves_GPa": 0.2, "vacancies'_and_guest_anions'_sites": [{"what": "cation vacancy", "bonded_sites": ["O", "O", "O", "O", "O", "O", "O"], "nearest_dopant_A": 3.3}], "effective_polar_frequency_per_cm": 341, "ions'_part_of_the_permittivity_33": {"linear": 14.4, "between fields of ±1 MV/cm": 14.4}}}}, "changes": {"from": "HfO2, stress-free", "the polar phase's mean static permittivity": {"r²SCAN+rVV10": 2.3, "r²SCAN": 3.3, "PBEsol": 2.2, "LDA": 1.4, "HSE06": 3.3, "methods_agree_on_the_sign": "yes"}, "the polar phase's e33, in C/m²": {"r²SCAN+rVV10": -0.25, "r²SCAN": -0.65, "PBEsol": -0.16, "LDA": 0.04, "HSE06": -0.6, "methods_agree_on_the_sign": "no"}, "the polar phase's d33 with its plane clamped, in pm/V": {"r²SCAN+rVV10": -1.47, "r²SCAN": -3.06, "PBEsol": -1.17, "LDA": -0.43, "HSE06": -2.95, "methods_agree_on_the_sign": "yes"}, "the tetragonal phase's mean static permittivity": {"r²SCAN+rVV10": -42.1, "r²SCAN": -81.4, "PBEsol": -47.3, "LDA": -15.9, "HSE06": -45.3, "methods_agree_on_the_sign": "yes"}, "the monoclinic phase's mean static permittivity": {"r²SCAN+rVV10": 1.1, "r²SCAN": 1.2, "PBEsol": 1.2, "LDA": 1.0, "HSE06": 1.2, "methods_agree_on_the_sign": "yes"}}, "r²SCAN+rVV10_structure_of_the_polar_phase": {"cell_A": [[10.473, 0.0, 0.0], [0.0, 9.995, 0.0], [0.0, 0.0, 10.066]], "fractional_positions": {"Mo": "0.9782 0.9992 0.9916; 0.7712 0.4820 0.7533", "Hf": "0.9832 0.9972 0.4929; 0.0127 0.7584 0.7454; 0.0198 0.7566 0.2487; 0.9901 0.4819 0.9992; 0.9876 0.4857 0.5131; 0.0205 0.2570 0.2673; 0.7630 0.9877 0.7467; 0.7645 0.9924 0.2494; 0.7366 0.7548 0.0018; 0.7358 0.7585 0.4989; 0.7723 0.4909 0.2532; 0.7315 0.2583 0.0036; 0.7369 0.2625 0.5062; 0.4842 0.9890 0.9967; 0.4830 0.9947 0.4984; 0.5081 0.7580 0.7432; 0.5171 0.7581 0.2503; 0.4834 0.4906 0.0018; 0.4812 0.4952 0.4995; 0.5164 0.2585 0.7506; 0.5171 0.2615 0.2534; 0.2637 0.9991 0.7490; 0.2689 0.9923 0.2451; 0.2325 0.7567 0.9984; 0.2320 0.7629 0.4994; 0.2627 0.4893 0.7516; 0.2650 0.4887 0.2483; 0.2344 0.2587 0.9901; 0.2299 0.2650 0.5027", "O": "0.8600 0.8447 0.8682; 0.8809 0.8574 0.6216; 0.8664 0.8533 0.3687; 0.8937 0.8617 0.1123; 0.9324 0.5818 0.8100; 0.8155 0.5915 0.5825; 0.9344 0.5902 0.3264; 0.8219 0.5909 0.0757; 0.8493 0.3765 0.8836; 0.8690 0.3649 0.6356; 0.8718 0.3547 0.3822; 0.8856 0.3432 0.1274; 0.9351 0.0770 0.8410; 0.8165 0.0904 0.5713; 0.9326 0.0820 0.3050; 0.8151 0.0807 0.0601; 0.6145 0.8800 0.8720; 0.6319 0.8967 0.6234; 0.6179 0.8961 0.3745; 0.6383 0.8912 0.1228; 0.6904 0.6380 0.8083; 0.5660 0.6650 0.5646; 0.6849 0.6592 0.3190; 0.5691 0.6589 0.0661; 0.6191 0.3948 0.8738; 0.6367 0.4056 0.6343; 0.6201 0.3962 0.3806; 0.6345 0.3959 0.1271; 0.6887 0.1591 0.8206; 0.5669 0.1671 0.5674; 0.6885 0.1634 0.3189; 0.5683 0.1586 0.0707; 0.3604 0.8581 0.8732; 0.3822 0.8578 0.6226; 0.3689 0.8558 0.3741; 0.3876 0.8525 0.1225; 0.4351 0.5906 0.8212; 0.3188 0.5966 0.5677; 0.4347 0.5877 0.3155; 0.3158 0.5875 0.0672; 0.3745 0.3503 0.8763; 0.3865 0.3596 0.6279; 0.3679 0.3561 0.3771; 0.3849 0.3551 0.1265; 0.4430 0.0843 0.8136; 0.3146 0.0932 0.5683; 0.4388 0.0889 0.3177; 0.3193 0.0871 0.0638; 0.1013 0.8946 0.8839; 0.1281 0.9041 0.6269; 0.1183 0.8982 0.3730; 0.1375 0.8906 0.1242; 0.1832 0.6700 0.8110; 0.0637 0.6666 0.5643; 0.1872 0.6641 0.3157; 0.0676 0.6535 0.0694; 0.1351 0.4147 0.8872; 0.1387 0.4054 0.6211; 0.1206 0.4053 0.3753; 0.1290 0.3796 0.1288; 0.1920 0.1583 0.8245; 0.0572 0.1769 0.5071; 0.1956 0.1680 0.3001; 0.0602 0.1368 0.0665"}}, "notes_on_the_results": {"doubts": ["In every method the tetragonal cell has distorted with the cell's own period, and only 41 to 55% of the Hf and Zr that could have eight bonds keep them. That can halve its permittivity."]}, "run_times": ["one phase's search with PET-MAD, and its r²SCAN+rVV10 relaxations in our DFT code, 3 runs (95 atoms): 920 to 1,406 s each on 4 vCPUs (AMD EPYC).", "one phase's search with PET-MAD, and its r²SCAN+rVV10 relaxations in our DFT code, 3 runs (95 atoms): 971 to 1,208 s each on 8 vCPUs (AMD EPYC).", "r²SCAN+rVV10 relaxations and responses to fields and strains, for 3 phases, in our DFT code (95 atoms): 3,443 s on 16 vCPUs (AMD EPYC).", "the phases relaxed again in r²SCAN, in our DFT code, with steps from PET-MAD (95 atoms): 172 s on 8 vCPUs (AMD EPYC).", "r²SCAN relaxations and responses to fields and strains, for 3 phases, in our DFT code (95 atoms): 1,917 s on 16 vCPUs (AMD EPYC).", "the phases relaxed again in PBEsol, in our DFT code, with steps from PET-MAD (95 atoms): 121 s on 8 vCPUs (AMD EPYC).", "PBEsol relaxations and responses to fields and strains, for 3 phases, in our DFT code (95 atoms): 1,677 s on 16 vCPUs (AMD EPYC).", "the phases relaxed again in LDA, in our DFT code, with steps from PET-MAD (95 atoms): 141 s on 8 vCPUs (AMD EPYC).", "LDA relaxations and responses to fields and strains, for 3 phases, in our DFT code (95 atoms): 1,048 s on 16 vCPUs (AMD EPYC).", "HSE06 relaxations and responses to fields and strains, for 3 phases, in our DFT code (95 atoms): 550 s on one H200."]}